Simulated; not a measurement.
{"formula": "Ca5Sn3H", "space_group": "I4/mcm", "property": "orbital make-up of the electronic states", "method": {"name": "r²SCAN, with Löwdin's projections of the states", "program": "our DFT code", "known_error": "In our tests on 61 crystals, our DFT code and VASP agreed within 0.05 eV on a centre and 1 point on a share nine times in ten, but another choice of orbitals often changes a share by 10 to 60% of itself, and typically moves a centre by 0.1 eV, or by 0.3 for an early metal's d and 0.7 for a metal's p."}, "notes": ["Our DFT code projects the states on free atoms' orbitals, made orthogonal by Löwdin's method, and our own script averages over energy, so counts and shares are approximate.", "A shell's centre is the mean energy of the middle 80% of its filled states, over all its element's atoms, and its marks are the means around their 10% and 90% points. Its count includes its share of the bonds, so a formally empty shell has one too.", "Energies are from the Fermi level, and states are counted down to −12 eV, or −17 for Sn 5s and Sn 5p. A shell may have gaps between its marks, so its centre is a mean and needn't be a level. Weight in a distant band can pull a mark far out, and the centre too.", "Densities of states are of both spins, and are converged to about 5%, except beside narrow peaks and in dips. Those at the Fermi level are averaged over about 0.1 eV, so beside a steep edge they take in its tail.", "The rest of the states lies in shells that aren't named, such as most elements' outer s, or in no orbital, as between the atoms. Most metals' empty p shells aren't projected on, so their neighbours' counts and shares take in part of that weight.", "The empty d shell of Ca is projected on for the shares, and not for the counts.", "The d shell of Ca is wide enough to take in part of the neighbours' states, so its weight at the Fermi level can be too high.", "These states are calculated without spin–orbit coupling, which would split Sn 5p."], "caution": "The crystal's structure or ground state is in some doubt; see the notes after the results.", "values": {"filled_shells": {"Sn 5s": {"electrons_per_atom": 1.7, "centre_eV": -6.72, "lower_mark_eV": -8.1, "upper_mark_eV": -4.7}, "Sn 5p": {"electrons_per_atom": 4.1, "centre_eV": -1.28, "lower_mark_eV": -2.9, "upper_mark_eV": -0.3}, "H 1s": {"electrons_per_atom": 1.6, "centre_eV": -4.04, "lower_mark_eV": -4.4, "upper_mark_eV": -1.9}}, "states_at_the_fermi_level_per_eV_per_atom": 0.64, "mean_states_per_eV_per_atom_in_ranges_from_the_fermi_level": {"−1.5 to 0 eV": 0.69, "−0.3 to 0 eV": 0.56, "0 to 0.3 eV": 0.37, "0 to 1.5 eV": 0.22}, "shares_at_the_fermi_level_percent": {"Sn 5p": 59, "Ca 3d": 38, "the rest": 3}, "states_at_the_fermi_level_per_eV_per_atom_of_its_element": {"Ca 3d": 0.44, "Sn 5s": 0.003, "Sn 5p": 1.13, "H 1s": 0.003}}, "structure": {"cell": {"a": 8.163, "c": 14.96}, "sites": [["Ca", "4c", 0, 0, 0], ["Ca", "16l", 0.1617, 0.6617, 0.1517], ["Sn", "4a", 0, 0, 0.25], ["Sn", "8h", 0.3742, 0.8742, 0], ["H", "4b", 0, 0.5, 0.25]], "relaxed_in": "r²SCAN", "starting_structure": "a calculated one from the Materials Project"}, "ground_state": {"method": "r²SCAN", "program": "our DFT code", "energy_above_hull_meV_per_atom": 0, "magnetic_order": "ferromagnetic", "kind_of_order_is_decided_in_this_method": false}, "notes_on_the_results": {"notes": ["Within 1.5 eV of the Fermi level the density of states, per eV and atom and averaged over about 0.1 eV, is highest (1.01) at −0.75 eV. It stays above half of that from −1.53 to −0.38 eV, which reaches beyond those 1.5 eV. Unaveraged, it is under 0.002, as in a gap or a very light band, from about +0.28 to +0.88 eV.", "The remaining notes are on the crystal's structure and ground state.", "The magnetic order is undecided, since the lowest states are too close to rank with confidence. DFT often gives a metal weak moments that the real one lacks, so this one's may not be real."]}, "run_times": {"this_property": ["Our DFT code, r²SCAN single point with density of states, 4 runs (18 atoms, 9×9×9 k-mesh for the density of states, spin-polarised): from 1.7 min (5×5×5 k-mesh) to 2.9 min (8×8×8 k-mesh) on 16 vCPUs (AMD EPYC), summing to 9.1 min.", "Of these, the runs added for the analysis of the shells (methods run: r²SCAN) used 71 vCPU-minutes.", "Of these, the runs added for the analysis of the Fermi level (methods run: r²SCAN) used 75 vCPU-minutes.", "A calculation may also rest on runs that weren't added for it."]}}